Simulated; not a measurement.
{"formula": "CaCo2SiP", "space_group": "I4mm", "property": "orbital make-up of the electronic states", "method": {"name": "r²SCAN, with Löwdin's projections of the states", "program": "our DFT code", "known_error": "In our tests on 61 crystals, our DFT code and VASP agreed within 0.05 eV on a centre and 1 point on a share nine times in ten, but another choice of orbitals often changes a share by 10 to 60% of itself, and typically moves a centre by 0.1 eV, or by 0.3 for an early metal's d and 0.7 for a metal's p."}, "notes": ["Our DFT code projects the states on free atoms' orbitals, made orthogonal by Löwdin's method, and our own script averages over energy, so counts and shares are approximate.", "A shell's centre is the mean energy of the middle 80% of its filled states, over all its element's atoms, and its marks are the means around their 10% and 90% points. Its count includes its share of the bonds, so a formally empty shell has one too.", "Energies are from the Fermi level, and states are counted down to −12 eV, or −17 for Si 3p and P 3p. A shell may have gaps between its marks, so its centre is a mean and needn't be a level. Weight in a distant band can pull a mark far out, and the centre too.", "Densities of states are of both spins, and are converged to about 5%, except beside narrow peaks and in dips. Those at the Fermi level are averaged over about 0.1 eV, so beside a steep edge they take in its tail.", "The rest of the states lies in shells that aren't named, such as most elements' outer s, or in no orbital, as between the atoms. Most metals' empty p shells aren't projected on, so their neighbours' counts and shares take in part of that weight.", "The empty d shell of Ca is projected on for the shares, and not for the counts.", "The d shell of Ca is wide enough to take in part of the neighbours' states, so its weight at the Fermi level can be too high.", "The remaining notes are on the crystal's structure and ground state.", "r²SCAN puts the magnetic metals Cr, Fe and Co too low in energy beside many of their compounds, so one that has been made can seem unstable, most of all where that element is among its competing phases.", "r²SCAN can give a metal moments that are too large, or that the real one lacks, and can choose the wrong order."], "caution": "The crystal's structure or ground state is in some doubt; see the notes after the results.", "values": {"filled_shells": {"Co 3d": {"electrons_per_atom": 8.0, "centre_eV": -2.17, "lower_mark_eV": -4.2, "upper_mark_eV": -0.8}, "Si 3p": {"electrons_per_atom": 3.2, "centre_eV": -3.71, "lower_mark_eV": -6.5, "upper_mark_eV": -1.5}, "P 3p": {"electrons_per_atom": 3.9, "centre_eV": -4.7, "lower_mark_eV": -6.7, "upper_mark_eV": -2.0}}, "states_at_the_fermi_level_per_eV_per_atom": 0.47, "mean_states_per_eV_per_atom_in_ranges_from_the_fermi_level": {"−1.5 to 0 eV": 0.81, "−0.3 to 0 eV": 0.48, "0 to 0.3 eV": 0.46, "0 to 1.5 eV": 0.5}, "shares_at_the_fermi_level_percent": {"Co 3d": 58, "Ca 3d": 11, "P 3p": 11, "Si 3p": 9, "the rest": 11}, "states_at_the_fermi_level_per_eV_per_atom_of_its_element": {"Ca 3d": 0.26, "Co 3d": 0.68, "Si 3p": 0.22, "P 3p": 0.25}}, "structure": {"cell": {"a": 3.841, "c": 9.694}, "sites": [["Ca", "2a", 0, 0, 0], ["Co", "4b", 0, 0.5, 0.2443], ["Si", "2a", 0, 0, 0.3658], ["P", "2a", 0, 0, 0.6296]], "relaxed_in": "r²SCAN", "starting_structure": "a calculated one from the Open Quantum Materials Database"}, "ground_state": {"method": "r²SCAN", "program": "our DFT code", "energy_above_hull_meV_per_atom": 21, "magnetic_order": "antiferromagnetic"}, "notes_on_the_results": {"notes": ["Within 1.5 eV of the Fermi level the density of states, per eV and atom and averaged over about 0.1 eV, is highest (1.73) at the lower end of that range. Within 1.5 eV of the Fermi level it is lowest (0.27) at +1.45 eV.", "The remaining notes are on the crystal's structure and ground state.", "In its magnetic order, a distortion strains the crystal by up to 0.9%, which is averaged out in the structure that is given."]}, "run_times": {"this_property": ["Our DFT code, r²SCAN single point with density of states, 2 runs (10 atoms, 448 k-points, 2,352-point k-mesh for the density of states, spin-polarised): 57 to 58 s each on 16 vCPUs (AMD EPYC).", "Of these, the runs added for the analysis of the shells (methods run: r²SCAN) used 15 vCPU-minutes.", "Of these, the runs added for the analysis of the Fermi level (methods run: r²SCAN) used 15 vCPU-minutes.", "A calculation may also rest on runs that weren't added for it."]}}